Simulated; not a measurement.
{"formula": "Ca3TaNb3N8", "space_group": "R-3m", "property": "orbital make-up of the electronic states", "method": {"name": "r²SCAN, with Löwdin's projections of the states", "program": "our DFT code", "known_error": "In our tests on 61 crystals, our DFT code and VASP agreed within 0.05 eV on a centre and 1 point on a share nine times in ten, but another choice of orbitals often changes a share by 10 to 60% of itself, and typically moves a centre by 0.1 eV, or by 0.3 for an early metal's d and 0.7 for a metal's p."}, "notes": ["Our DFT code projects the states on free atoms' orbitals, made orthogonal by Löwdin's method, and our own script averages over energy, so counts and shares are approximate.", "A shell's centre is the mean energy of the middle 80% of its filled states, over all its element's atoms, and its marks are the means around their 10% and 90% points. Its count includes its share of the bonds, so a formally empty shell has one too.", "What a shell has below the lowest energy that is counted, as in the 2s bands of N, O and F, is left out, so its count can be short.", "Energies are from the Fermi level, and states are counted down to −12 eV. A shell may have gaps between its marks, so its centre is a mean and needn't be a level. Weight in a distant band can pull a mark far out, and the centre too.", "Densities of states are of both spins, and are converged to about 5%, except beside narrow peaks and in dips. Those at the Fermi level are averaged over about 0.1 eV, so beside a steep edge they take in its tail.", "The rest of the states lies in shells that aren't named, such as most elements' outer s, or in no orbital, as between the atoms. Most metals' empty p shells aren't projected on, so their neighbours' counts and shares take in part of that weight.", "The empty d shell of Ca is projected on for the shares, and not for the counts.", "The d shell of Ca is wide enough to take in part of the neighbours' states, so its weight at the Fermi level can be too high.", "These states are calculated without spin–orbit coupling, which would split Ta 5d."], "values": {"filled_shells": {"Ta 5d": {"electrons_per_atom": 2.7, "centre_eV": -5.15, "lower_mark_eV": -6.5, "upper_mark_eV": -3.0}, "Nb 4d": {"electrons_per_atom": 3.0, "centre_eV": -4.7, "lower_mark_eV": -6.3, "upper_mark_eV": -1.2}, "N 2p": {"electrons_per_atom": 4.3, "centre_eV": -4.16, "lower_mark_eV": -6.0, "upper_mark_eV": -2.4}}, "states_at_the_fermi_level_per_eV_per_atom": 0.25, "mean_states_per_eV_per_atom_in_ranges_from_the_fermi_level": {"−1.5 to 0 eV": 0.089, "−0.3 to 0 eV": 0.21, "0 to 0.3 eV": 0.27, "0 to 1.5 eV": 0.36}, "shares_at_the_fermi_level_percent": {"Nb 4d": 57, "N 2p": 25, "Ca 3d": 10, "Ta 5d": 4, "the rest": 5}, "states_at_the_fermi_level_per_eV_per_atom_of_its_element": {"Ca 3d": 0.13, "Ta 5d": 0.14, "Nb 4d": 0.72, "N 2p": 0.12}}, "structure": {"cell": {"a": 6.26, "c": 16.848}, "sites": [["Ca", "9d", 0.5, 0, 0.5], ["Ta", "3a", 0, 0, 0], ["Nb", "9e", 0.5, 0, 0], ["N", "6c", 0, 0, 0.2609], ["N", "18h", 0.1636, 0.8364, 0.0669]], "relaxed_in": "r²SCAN", "starting_structure": "a calculated one from the Alexandria database"}, "ground_state": {"method": "r²SCAN", "program": "our DFT code", "energy_above_hull_meV_per_atom": 37, "magnetic_order": "none"}, "notes_on_the_results": {"notes": ["Within 1.5 eV of the Fermi level the density of states, per eV and atom and averaged over about 0.1 eV, is highest (0.61) at +0.75 eV. It stays above half of that from +0.43 to +1.08 eV. Within 1.5 eV of the Fermi level it is lowest (0.001) at −1.45 eV."]}, "run_times": {"this_property": ["Our DFT code, r²SCAN single point with density of states, 2 runs (15 atoms, 7×7×7 k-mesh, 13×13×13 k-mesh for the density of states): 22 to 23 s each on 16 vCPUs (AMD EPYC).", "Of these, the runs added for the analysis of the shells (methods run: r²SCAN) used 5.9 vCPU-minutes.", "Of these, the runs added for the analysis of the Fermi level (methods run: r²SCAN) used 6.1 vCPU-minutes.", "A calculation may also rest on runs that weren't added for it."]}}